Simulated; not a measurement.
{"formula": "MnPSe3", "space_group": "R-3", "property": "relaxed structure and ground state", "method": {"name": "r²SCAN", "program": "ABINIT 10.8.3", "in_general": "The crystal is relaxed with density functional theory in ABINIT, a plane-wave PAW code, using r²SCAN, a meta-GGA functional, with spin. DFT starts from a learned potential's guess (PET-MAD or PET-OMat) where that lies near the starting structure, and from the starting structure too where the guess goes far. A few collinear magnetic orders are tried wherever a moment survives, and the relaxation keeps the starting symmetry unless such an order lowers it. All this is at 0 K, for perfectly ordered crystals, without zero-point energy, spin–orbit coupling, a Hubbard U or long-range dispersion forces. ABINIT's PAW files are the JTH set, which was made with PBE."}, "values": {"volume_Å3_per_atom": 24.7, "density_g_per_cm3": 4.34, "formation_energy_eV_per_atom": -0.51, "band_gap_eV": 1.66, "least_direct_gap_eV": 1.71, "magnetic_order": "antiferromagnetic", "net_spin_moment_μB_per_formula_unit": 0.0, "largest_atomic_spin_moment_μB": 4.4}, "structure": {"cell": {"a": 6.387, "c": 20.977}, "sites": [["Mn", "6c", 0, 0, 0.1672], ["P", "6c", 0, 0, 0.447], ["Se", "18f", 0.0013, 0.3362, 0.2477]], "relaxed_in": "r²SCAN", "starting_structure": "a calculated one from the Materials Project", "before_relaxation": {"space_group": "R-3", "cell": {"a": 6.4, "c": 20.716}, "sites": [["Mn", "6c", 0, 0, 0.1676], ["P", "6c", 0, 0, 0.4464], ["Se", "18f", 0.0017, 0.3378, 0.2488]]}}, "notes_on_the_results": {"notes": ["Relaxed MnPSe₃: space group R-3, 10 atoms in the primitive cell, 24.70 Å³ per atom, 4.34 g/cm³", "Neighbours: Mn has 6 Se at 2.73 Å [MnSe₆ octahedron, angles 85 to 95°]. P has 3 Se at 2.20 Å and 1 P at 2.22 Å. Se has 1 P at 2.20 Å and 2 Mn at 2.73 Å. The shortest Mn–Mn distance is 3.69 Å.", "The strongest bonds, judged by their lengths, form layers, and the shortest contact between those is Se–Se at 4.18 Å.", "Formation energy: −0.510 eV per atom, from antiferromagnetic δ-Mn (space group Im-3m, lower in r²SCAN than its usual form), black P (space group Cmce; measured enthalpies usually start from red P or else from white P, which lies higher) and trigonal Se (space group P3_121).", "Magnetism: antiferromagnetic, with no net moment. Spins are opposed in all of the Mn–Mn pairs at 3.69 Å. The spins form alternating (101) layers, 1.8 to 3.6 Å apart. The moments within atomic spheres, whose radii are about 0.4 of each atom's shortest bond and so grow with it, are Mn ±4.40 μB.", "This is the lowest state found from eight collinear starts. On the structure relaxed from parallel spins, rougher runs with fewer k-points give the states these energies in meV per Mn, by the share of Mn–Mn pairs that are opposed: this order (all at 3.70 Å and all at 7.02 Å), −42; all at 3.70 Å and none at 7.02 Å, −35; 1/3 at 3.70 Å and none at 7.02 Å, −24; 1/3 at 3.70 Å and all at 7.02 Å, −24; parallel, 0. With each relaxed and with the full k-points, this state lies 43 meV per Mn below parallel spins. The list leaves out further states, from −16.5 up.", "Band gap (r²SCAN): 1.66 eV, indirect, from a point near k = (0.32, −0.16, 0.41) to a point near k = (0.33, 0.33, 0.11). The least direct gap is 1.71 eV, at a point near k = (0.34, 0.33, 0.4). Here k is in the reciprocal axes of the conventional cell."]}, "run_times": {"this_calculation": ["ABINIT, r²SCAN single point, 11 runs (spin-polarised): from 4.0 min (10 atoms, 4×4×4 k-mesh, light settings) to 26 min (20 atoms, 32 k-points, light settings) on 16 vCPUs, summing to 2.7 h.", "The learned potential PET-OMat, finite-difference Hessian to precondition DFT's relaxation, 4 runs (10 atoms): 7 to 9 s each on 4 vCPUs (AMD EPYC), summing to 34 s.", "ABINIT, r²SCAN relaxation, 4 runs (10 atoms, spin-polarised): from 18 min (25 k-points, 4 steps) to 27 min (50 k-points, 6 steps) on 16 vCPUs, summing to 94 min.", "ABINIT, r²SCAN single point with band energies (10 atoms, 98 k-points, bands at 155 k-points, spin-polarised): 23 min on 16 vCPUs (AMD EPYC).", "Together these used 74 vCPU-hours."]}}